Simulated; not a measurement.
{"formula": "CaCoIrB2", "space_group": "I-4m2", "property": "electric field gradients and quadrupole couplings", "method": {"name": "r²SCAN", "program": "dft", "known_error": "These runs use's own PAW data, which differ from the ground state's."}, "notes": ["The gradients are for atoms at rest. Vzz is the tensor's principal value of largest size. A coupling is the size of eQVzz/h, for the isotope's tabulated quadrupole moment Q (Stone, IAEA, INDC(NDS)-0833, 2021).", "Spin–orbit coupling is left out, which can move the gradients at and beside Ir. In our tests it moved some heavy elements' by next to nothing, and Bi's in Bi₂Se₃ by over half.", "The remaining notes are on the crystal's structure and ground state.", "r²SCAN puts the magnetic metals Cr, Fe and Co too low in energy beside many of their compounds, so one that has been made can seem unstable, most of all where that element is among its competing phases."], "caution": "Some of these results are doubtful; see the notes after them.", "values": {"sites": {"Ca": {"Vzz_1e21_V_per_m2": -3.47, "asymmetry": 0.0, "isotope": "43Ca", "quadrupole_coupling_size_MHz": 3.42, "highest_NQR_line_MHz": 0.733}, "Co": {"Vzz_1e21_V_per_m2": 0.15, "asymmetry": 0.0, "isotope": "59Co", "quadrupole_coupling_size_MHz": 1.52, "highest_NQR_line_MHz": 0.327}, "Ir": {"Vzz_1e21_V_per_m2": 35.0, "asymmetry": 0.0, "Vzz_axis": "along c", "isotope": "191Ir", "quadrupole_coupling_size_MHz": 690, "highest_NQR_line_MHz": 345}, "B": {"Vzz_1e21_V_per_m2": 1.27, "asymmetry": 0.39, "isotope": "11B", "quadrupole_coupling_size_MHz": 1.25, "highest_NQR_line_MHz": 0.639}}}, "structure": {"cell": {"a": 3.73, "c": 9.879}, "sites": [["Ca", "2a", 0, 0, 0], ["Co", "2c", 0, 0.5, 0.25], ["Ir", "2d", 0, 0.5, 0.75], ["B", "4e", 0, 0, 0.3347]], "relaxed_in": "r²SCAN", "starting_structure": "a calculated one from the Alexandria database"}, "ground_state": {"method": "r²SCAN", "program": "dft", "energy_above_hull_meV_per_atom": 60, "magnetic_order": "none"}, "notes_on_the_results": {"notes": ["By Löwdin's projections in the DFT code, Ir's d orbitals hold 7.81 electrons, and dxy + dx²−y² − (dxz + dyz)/2 − dz² is −0.25, with z along the axis of Vzz. These counts move charge from anions to cations, so they compare only between sites with like neighbours, and to about 0.03 electron. A positive imbalance makes Vzz more positive, but uneven p orbitals, which aren't counted, often outweigh it.", "The gradient at Ir is less sure than the known error says.", "At Ca, Co and B, a coarser mesh of k-points may change the gradient by up to a quarter, or by 0.04 × 10²¹ V/m² where it is small."]}, "run_times": {"this_property": ["r²SCAN single point with electric field gradients (5 atoms, 6,561 k-points): 88 s on 4 vCPUs (Intel Xeon).", "r²SCAN single point with electric field gradients on a coarser k-mesh as a check (5 atoms, 3,087 k-points): 42 s on 4 vCPUs (Intel Xeon).", "r²SCAN single point (5 atoms, 1,600 k-points): 15 s on 4 vCPUs (AMD EPYC).", "Together these used 9.7 vCPU-minutes."]}}